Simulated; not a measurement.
{"formula": "C6H4Br2O", "space_group": "P2_1/c", "property": "relaxed structure and formation energy", "method": {"name": "r²SCAN+rVV10", "program": "dft", "known_error": "On molecular and organic crystals with hydrogen in our tests, none with a Hubbard U, it put 14 formation energies 0.1 eV per atom below their measured enthalpies, and made volumes 5% too small, on average. Its competing phases and elements may have used any of our builds. Put on one zero, their energies agreed within 0.13 meV per atom in nine of ten, but about one magnetic run in fifty ended in another state."}, "notes": ["The hull is built from a list of measured and predicted phases of these elements, in the same method. Most of those were relaxed by a learned potential and then loosely by DFT, which in a few left the potential's cell as it was.", "The formation energy leaves out zero-point energy, which matters with so much hydrogen.", "The cohesive energy is relative to free atoms, and not to free molecules.", "An organic compound can lie far above the hull and still keep, since its bonds change only over high barriers.", "The groups are judged by their atoms' distances, and leave out bonds to metals.", "A label such as C1 counts that element's sites, in the structure's order.", "The formation energy is relative to graphite, H₂ molecules, O₂ molecules and solid Br₂.", "Our list of phases has no other structure of this formula, so none was compared.", "In a crystal of molecules, the gap in r²SCAN+rVV10 was typically 35 to 45% narrower than by G₀W₀ in our tests."], "values": {"formation_energy_eV_per_atom": -0.122, "energy_above_hull_meV_per_atom": 237, "cohesive_energy_eV_per_atom": 4.85, "band_gap_eV": 3.84, "gap_is_direct": false, "least_direct_gap_eV": 3.97, "density_g_per_cm3": 2.5, "volume_Å3_per_atom": 12.88, "magnetic_order": "none", "covalent_groups_of_non_metals_per_formula_unit": {"C6H4Br2O": 1}, "dimensions_of_bonding": 0, "is_polar": false, "nearest_neighbours_Å": {"H–O": 0.99, "C–H": 1.08, "C–O": 1.37, "C–C": 1.39, "C–Br": 1.89}, "neighbours": {"C1, C4 and C5": "1 H at 1.08 Å and 2 C at 1.39 Å (C–C–C 117 to 118°)", "C2": "1 O at 1.37 Å and 2 C at 1.39 Å", "C3 and C6": "2 C at 1.39 Å (123° apart) and 1 Br at 1.89 to 1.90 Å", "H1": "1 O at 0.99 Å, facing 1 O at 1.69 Å (O–H···O 168°)", "H2, H3 and H4": "1 C at 1.08 Å", "O": "1 H at 0.99 Å and 1 C at 1.37 Å", "Br1 and Br2": "1 C at 1.89 to 1.90 Å"}, "lowest_mixture_of_other_formulas": [{"formula": "C", "share_of_atoms": 0.462}, {"formula": "(H3O)Br", "space_group": "R3m", "share_of_atoms": 0.385, "formation_energy_eV_per_atom": -0.827, "structure_is_from": "the Materials Project"}, {"formula": "HBr", "space_group": "Cmc2_1", "share_of_atoms": 0.154, "formation_energy_eV_per_atom": -0.264, "structure_is_from": "the Materials Project"}], "energy_above_that_mixture_meV_per_atom": 237}, "measured": ["Measured at 150 K: a = 11.169 Å, b = 4.207 Å, c = 14.911 Å and β = 91.07° (Mukherjee and Desiraju, IUCrJ, 2013; COD 1513587). The relaxed volume is 4.4% smaller. In the measured cell, the relaxed fractional coordinates put every atom but H within 0.20 Å of its measured place, and every H within 0.30 Å. A measured place of H is often rough, above all where it was found with X-rays, which hardly see H and put it too near the atom that it is bonded to.", "Measured: volume 13.47 Å³/atom (150 K, diffraction)."], "structure": {"cell": {"a": 11.049, "b": 4.192, "c": 14.47, "beta": 92.24}, "sites": [["C", "4e", 0.1251, 0.0657, 0.101], ["C", "4e", 0.1557, 0.6088, 0.6804], ["C", "4e", 0.2106, 0.0903, 0.0339], ["C", "4e", 0.2688, 0.7523, 0.6934], ["C", "4e", 0.324, 0.5497, 0.5431], ["C", "4e", 0.3507, 0.7186, 0.6239], ["H", "4e", 0.0123, 0.0238, 0.2442], ["H", "4e", 0.0366, 0.1749, 0.0916], ["H", "4e", 0.2906, 0.6135, 0.2558], ["H", "4e", 0.3888, 0.5286, 0.4894], ["O", "4e", 0.0743, 0.6465, 0.7488], ["Br", "4e", 0.1691, 0.184, 0.4232], ["Br", "4e", 0.493, 0.0982, 0.3611]], "relaxed_in": "r²SCAN+rVV10", "before_relaxation": {"source": "a measured one from the Crystallography Open Database", "space_group": "P2_1/c", "cell": {"a": 11.169, "b": 4.207, "c": 14.911, "beta": 91.07}, "sites": [["C", "4e", 0.1264, 0.0797, 0.099], ["C", "4e", 0.1559, 0.5781, 0.6778], ["C", "4e", 0.2109, 0.0879, 0.0325], ["C", "4e", 0.2666, 0.7245, 0.6915], ["C", "4e", 0.3217, 0.5549, 0.5419], ["C", "4e", 0.3472, 0.7092, 0.6222], ["H", "4e", 0.035, 0.04, 0.247], ["H", "4e", 0.0522, 0.1771, 0.0911], ["H", "4e", 0.2856, 0.6717, 0.2449], ["H", "4e", 0.3771, 0.5479, 0.4961], ["O", "4e", 0.0749, 0.5996, 0.7472], ["Br", "4e", 0.1721, 0.2064, 0.4224], ["Br", "4e", 0.4995, 0.1031, 0.3617]]}}, "notes_on_the_results": {"notes": ["DFT reaches this structure both by itself and after a learned potential has taken the relaxation's first steps. No distortion of lower symmetry was looked for, except any that an order of spins or orbitals brings, so the crystal may be unstable against one.", "The strongest bonds, judged by their lengths, form separate C₆H₄OBr₂ groups, and the shortest contact between those is H–O at 1.69 Å. Between atoms other than H it is O–O at 2.66 Å.", "No moments survive from a start with parallel spins.", "The band gap is indirect, from a point near k = (0, 0.24, 0) to Γ. The least direct gap lies at a point near k = (0, 0.05, 0). Here k is in the reciprocal axes of the conventional cell."]}, "run_times": {"relaxation_and_ground_state": ["The learned potential PET-MAD, first guess at the structure, which DFT may not use (52 atoms): 20 s on 4 vCPUs (Intel Xeon).", "r²SCAN+rVV10 single point, 2 runs (52 atoms, 12 k-points, spin-polarised): 12 to 29 s each on 16 vCPUs (AMD EPYC).", "r²SCAN+rVV10 relaxation, 4 runs (52 atoms): from 20 s (60 k-points, 2 steps) to 45 s (12 k-points, 13 steps) on 16 vCPUs (AMD EPYC), summing to 1.8 min.", "r²SCAN+rVV10 single point with band energies, 3 runs (52 atoms, 16 k-points): from 11 s (bands at 14 k-points) to 23 s (bands at 18 k-points) on 16 vCPUs (AMD EPYC), summing to 46 s.", "Together these used 54 vCPU-minutes."]}}